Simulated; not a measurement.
{"formula": "La2Cu4GaAl3", "space_group": "P-4m2", "property": "orbital make-up of the electronic states", "method": {"name": "r²SCAN, with Löwdin's projections of the states", "program": "our DFT code", "known_error": "In our tests on 61 crystals, our DFT code and VASP agreed within 0.05 eV on a centre and 1 point on a share nine times in ten, but another choice of orbitals often changes a share by 10 to 60% of itself, and typically moves a centre by 0.1 eV, or by 0.3 for an early metal's d and 0.7 for a metal's p."}, "notes": ["Our DFT code projects the states on free atoms' orbitals, made orthogonal by Löwdin's method, and our own script averages over energy, so counts and shares are approximate.", "A shell's centre is the mean energy of the middle 80% of its filled states, over all its element's atoms, and its marks are the means around their 10% and 90% points. Its count includes its share of the bonds, so a formally empty shell has one too.", "Energies are from the Fermi level, and states are counted down to −12 eV, or −17 for La 5d, Ga 4s, Ga 4p and Al 3p. A shell may have gaps between its marks, so its centre is a mean and needn't be a level. Weight in a distant band can pull a mark far out, and the centre too.", "Densities of states are of both spins, and are converged to about 5%, except beside narrow peaks and in dips. Those at the Fermi level are averaged over about 0.1 eV, so beside a steep edge they take in its tail.", "The rest of the states lies in shells that aren't named, such as most elements' outer s, or in no orbital, as between the atoms. Most metals' empty p shells aren't projected on, so their neighbours' counts and shares take in part of that weight.", "The d shell of La is wide enough to take in part of the neighbours' states, so its weight in the filled states and at the Fermi level can be too high.", "The f shell of La is empty in the free atom, so its count is mixed in from other states, and its weight in the filled states and at the Fermi level depends much on the projection."], "values": {"filled_shells": {"La 5d": {"electrons_per_atom": 2.3, "centre_eV": -2.12, "lower_mark_eV": -5.9, "upper_mark_eV": -0.2}, "La 4f": {"electrons_per_atom": 0.1, "centre_eV": -1.69, "lower_mark_eV": -4.3, "upper_mark_eV": -0.2}, "Cu 3d": {"electrons_per_atom": 9.7, "centre_eV": -3.29, "lower_mark_eV": -3.9, "upper_mark_eV": -2.6}, "Ga 4s": {"electrons_per_atom": 1.2, "centre_eV": -6.3, "lower_mark_eV": -8.5, "upper_mark_eV": -2.0}, "Ga 4p": {"electrons_per_atom": 2.4, "centre_eV": -2.71, "lower_mark_eV": -7.0, "upper_mark_eV": -0.4}, "Al 3p": {"electrons_per_atom": 2.4, "centre_eV": -2.37, "lower_mark_eV": -7.0, "upper_mark_eV": -0.3}}, "states_at_the_fermi_level_per_eV_per_atom": 0.68, "mean_states_per_eV_per_atom_in_ranges_from_the_fermi_level": {"−1.5 to 0 eV": 0.58, "−0.3 to 0 eV": 0.73, "0 to 0.3 eV": 0.52, "0 to 1.5 eV": 0.36}, "shares_at_the_fermi_level_percent": {"La 5d": 39, "Al 3p": 31, "Cu 3d": 9, "Ga 4p": 7, "La 4f": 3, "Ga 4s": 1, "the rest": 10}, "states_at_the_fermi_level_per_eV_per_atom_of_its_element": {"La 5d": 1.33, "La 4f": 0.086, "Cu 3d": 0.15, "Ga 4s": 0.036, "Ga 4p": 0.5, "Al 3p": 0.7}}, "structure": {"cell": {"a": 4.297, "c": 10.089}, "sites": [["La", "2g", 0, 0.5, 0.2475], ["Cu", "1a", 0, 0, 0], ["Cu", "1b", 0.5, 0.5, 0], ["Cu", "2g", 0, 0.5, 0.6294], ["Ga", "1c", 0.5, 0.5, 0.5], ["Al", "1d", 0, 0, 0.5], ["Al", "2g", 0, 0.5, 0.8774]], "relaxed_in": "r²SCAN", "starting_structure": "a calculated one from the Alexandria database"}, "ground_state": {"method": "r²SCAN", "program": "our DFT code", "energy_above_hull_meV_per_atom": 62, "magnetic_order": "none"}, "notes_on_the_results": {"notes": ["Within 1.5 eV of the Fermi level the density of states, per eV and atom and averaged over about 0.1 eV, is highest (0.77) at −0.30 eV. It stays above half of that from −1.38 to +0.53 eV. Within 1.5 eV of the Fermi level it is lowest (0.19) at the upper end of that range."]}, "run_times": {"this_property": ["Our DFT code, r²SCAN single point with density of states (10 atoms, 256 k-points, 1,575-point k-mesh for the density of states): 29 s on 16 vCPUs (AMD EPYC)."]}}